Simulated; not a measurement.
{"series": "on several surfaces: SiH₂(NMe₂)₂ binds at X–H and loses NMe₂ as HNMe₂", "what_changes": "the surface", "about": "These values are gathered from the members' own records, and the series may have further members that aren't given here. A pair of members is compared in the methods that have both. The methods disagree on it if two put it in opposite orders, each by more than any stated margin, and it's otherwise too close to tell if one is within that margin. Signs are counted likewise. A percentage is null where the mean size is within the margin. Agreement between methods doesn't show that they're right.", "quantities": [{"quantity": "the barrier from the lowest earlier minimum on the surface to the saddle, in eV", "methods_and_checks": [{"for": ["Si(100)-(2×1), with one H on each dimer atom"], "about": "Plane-wave PAW DFT on slabs in VASP 6.6.1, with no zero-point terms. A learned potential proposed the structures, r²SCAN+rVV10 converged them, and any other method is a single point on those. This sort of step hasn't been checked against measurements. Where 17 of our saddles' energies from the gas were set against experiments, mostly for small molecules on silicon and metals, r²SCAN+rVV10 was off by 0.38 eV on average (70% of their mean size), and too low in 16. On the same structures the error was 0.30 eV (55%) in rev-vdW-DF2, 0.28 eV (51%) in RPBE. These checks, and any counts of repeated searches, are from calculations in our DFT code, another code. On our DFT code's structures for 81 cases, VASP's barriers and energies differed from that code's by a mean 0.016 eV in r²SCAN+rVV10 (1.4% of their mean size), by 0.009 eV or less in HSE06-D3(BJ) and RPBE (under 1%), and by 0.031 eV in rev-vdW-DF2 (3%). In the 38 quickest of 64 cases that were repeated whole, r²SCAN+rVV10's values differed by a median 0.013 eV (1%). But three of those searches ended with another path or site, and had values up to fourfold, or 1.5 eV, apart. RPBE has no dispersion term, so can put a state that dispersion binds, as it does a large adsorbed molecule, far too high. The methods' agreement is therefore also counted without it. A value “on a cluster” is a hybrid's on the slab, corrected to the named method on a cluster that is cut from it, and so isn't independent of that hybrid's."}, {"for": ["amorphous SiO₂ with 4.1 OH per nm²", "α-cristobalite SiO₂(101) with 4.9 single silanols per nm²", "β-Si₃N₄(0001) with 6.0 NH₂ and 6.0 NH per nm²"], "about": "Plane-wave PAW DFT on slabs in VASP 6.6.1, with no zero-point terms. A learned potential proposed the structures, r²SCAN+rVV10 converged them, and any other method is a single point on those. This sort of step missed our check against measurements. Against 4 measured apparent activation energies, of silanes with silica's OH and of water with Al–CH₃, with zero-point terms added, r²SCAN+rVV10 was off by 0.27 eV on average (31% of their mean size), and too low in 2. On the same structures the error was 0.26 eV (30%) in HSE06-D3(BJ), 0.28 eV (33%) in rev-vdW-DF2, 0.48 eV (56%) in RPBE. Of 5 differences over 0.3 eV between those cases, r²SCAN+rVV10 had the right sign in 3, and was off by 0.45 eV (55%) on average. One reference was measured in supercritical CO₂, and one is our slope through two measured rates. No barrier of a metal precursor, or on a nitride, was checked. As a rough test of energies, one molecule's ligand exchanges in r²SCAN+rVV10 released this share of a whole cycle's measured heat, which includes the film's condensation: 72% for Al₂O₃. These checks, and any counts of repeated searches, are from calculations in our DFT code, another code. On our DFT code's structures for 81 cases, VASP's barriers and energies differed from that code's by a mean 0.016 eV in r²SCAN+rVV10 (1.4% of their mean size), by 0.009 eV or less in HSE06-D3(BJ) and RPBE (under 1%), and by 0.031 eV in rev-vdW-DF2 (3%). In the 38 quickest of 64 cases that were repeated whole, r²SCAN+rVV10's values differed by a median 0.013 eV (1%). But three of those searches ended with another path or site, and had values up to fourfold, or 1.5 eV, apart. RPBE has no dispersion term, so can put a state that dispersion binds, as it does a large adsorbed molecule, far too high. The methods' agreement is therefore also counted without it. A value “on a cluster” is a hybrid's on the slab, corrected to the named method on a cluster that is cut from it, and so isn't independent of that hybrid's."}, {"for": ["hydroxylated α-Al₂O₃(0001), with 15.3 bridging OH per nm²"], "about": "Plane-wave PAW DFT on slabs in VASP 6.6.1, with no zero-point terms. A learned potential proposed the structures, r²SCAN+rVV10 converged them, and any other method is a single point on those. This sort of step missed our check against measurements. Against 4 measured apparent activation energies, of silanes with silica's OH and of water with Al–CH₃, with zero-point terms added, r²SCAN+rVV10 was off by 0.27 eV on average (31% of their mean size), and too low in 2. On the same structures the error was 0.26 eV (30%) in HSE06-D3(BJ), 0.28 eV (33%) in rev-vdW-DF2, 0.48 eV (56%) in RPBE. Of 5 differences over 0.3 eV between those cases, r²SCAN+rVV10 had the right sign in 3, and was off by 0.45 eV (55%) on average. One reference was measured in supercritical CO₂, and one is our slope through two measured rates. No barrier of a metal precursor, or on a nitride, was checked. As a rough test of energies, one molecule's ligand exchanges in r²SCAN+rVV10 released this share of a whole cycle's measured heat, which includes the film's condensation: 72% for Al₂O₃. These checks, and any counts of repeated searches, are from calculations in our DFT code, another code. On our DFT code's structures for 81 cases, VASP's barriers and energies differed from that code's by a mean 0.016 eV in r²SCAN+rVV10 (1.4% of their mean size), by 0.009 eV or less in HSE06-D3(BJ) and RPBE (under 1%), and by 0.031 eV in rev-vdW-DF2 (3%). In the 38 quickest of 64 cases that were repeated whole, r²SCAN+rVV10's values differed by a median 0.013 eV (1%). But three of those searches ended with another path or site, and had values up to fourfold, or 1.5 eV, apart. RPBE has no dispersion term, so can put a state that dispersion binds, as it does a large adsorbed molecule, far too high. The methods' agreement is therefore also counted without it."}], "members": [{"member": "Si(100)-(2×1), with one H on each dimer atom", "note": "Its own record lists a doubt.", "r²SCAN+rVV10": 1.01, "CCSD(T) on a cluster": 1.11, "HSE06-D3(BJ)": 0.9, "rev-vdW-DF2": 0.92, "RPBE": 0.8, "ωB97M-V on a cluster": 1.11}, {"member": "amorphous SiO₂ with 4.1 OH per nm²", "note": "Only a later part of the step has a saddle."}, {"member": "hydroxylated α-Al₂O₃(0001), with 15.3 bridging OH per nm²", "r²SCAN+rVV10": 0.61, "HSE06-D3(BJ)": 0.59, "rev-vdW-DF2": 0.56, "RPBE": 0.91}, {"member": "α-cristobalite SiO₂(101) with 4.9 single silanols per nm²", "note": "Other bonds changed too, so its value isn't this step's."}, {"member": "β-Si₃N₄(0001) with 6.0 NH₂ and 6.0 NH per nm²", "note": "Its own record lists a doubt.", "r²SCAN+rVV10": 1.15, "CCSD(T) on a cluster": 1.28, "HSE06-D3(BJ)": 1.13, "rev-vdW-DF2": 1.08, "RPBE": 1.39, "ωB97M-V on a cluster": 1.32}], "agreement": {"margin": 0.03, "all methods but CCSD(T) on a cluster and RPBE and ωB97M-V on a cluster": {"on_each_member's_sign": {"agree": 3, "disagree": 0}, "on_each_pair's_order": {"agree": 3, "disagree": 0}}, "all methods": {"on_each_member's_sign": {"agree": 3, "disagree": 0}, "on_each_pair's_order": {"agree": 2, "disagree": 1}}, "HSE06-D3(BJ) against r²SCAN+rVV10": {"on_each_member's_sign": {"agree": 3, "disagree": 0}, "on_each_pair's_order": {"agree": 3, "disagree": 0}, "mean_difference": -0.05, "mean_absolute_difference_as_percent_of_the_mean_size": 5.4, "mean_absolute_difference_in_changes_between_members_as_percent_of_their_mean_size": 16.7}, "rev-vdW-DF2 against r²SCAN+rVV10": {"on_each_member's_sign": {"agree": 3, "disagree": 0}, "on_each_pair's_order": {"agree": 3, "disagree": 0}, "mean_difference": -0.07, "mean_absolute_difference_as_percent_of_the_mean_size": 7.6, "mean_absolute_difference_in_changes_between_members_as_percent_of_their_mean_size": 7.4}, "RPBE against r²SCAN+rVV10": {"on_each_member's_sign": {"agree": 3, "disagree": 0}, "on_each_pair's_order": {"agree": 2, "disagree": 1}, "mean_difference": 0.11, "mean_absolute_difference_as_percent_of_the_mean_size": 27.1, "mean_absolute_difference_in_changes_between_members_as_percent_of_their_mean_size": 94.4}, "CCSD(T) on a cluster against r²SCAN+rVV10": {"on_each_member's_sign": {"agree": 2, "disagree": 0}, "on_each_pair's_order": {"agree": 1, "disagree": 0}, "mean_difference": 0.115, "mean_absolute_difference_as_percent_of_the_mean_size": 10.6, "mean_absolute_difference_in_changes_between_members_as_percent_of_their_mean_size": 21.4}, "ωB97M-V on a cluster against r²SCAN+rVV10": {"on_each_member's_sign": {"agree": 2, "disagree": 0}, "on_each_pair's_order": {"agree": 1, "disagree": 0}, "mean_difference": 0.135, "mean_absolute_difference_as_percent_of_the_mean_size": 12.5, "mean_absolute_difference_in_changes_between_members_as_percent_of_their_mean_size": 50.0}}}, {"quantity": "the largest rise on the whole way from the reactants to the products, any desorption included, in eV", "methods_and_checks": [{"for": ["Si(100)-(2×1), with one H on each dimer atom"], "about": "Plane-wave PAW DFT on slabs in VASP 6.6.1, with no zero-point terms. A learned potential proposed the structures, r²SCAN+rVV10 converged them, and any other method is a single point on those. This sort of step hasn't been checked against measurements. Where 17 of our saddles' energies from the gas were set against experiments, mostly for small molecules on silicon and metals, r²SCAN+rVV10 was off by 0.38 eV on average (70% of their mean size), and too low in 16. On the same structures the error was 0.30 eV (55%) in rev-vdW-DF2, 0.28 eV (51%) in RPBE. These checks, and any counts of repeated searches, are from calculations in our DFT code, another code. On our DFT code's structures for 81 cases, VASP's barriers and energies differed from that code's by a mean 0.016 eV in r²SCAN+rVV10 (1.4% of their mean size), by 0.009 eV or less in HSE06-D3(BJ) and RPBE (under 1%), and by 0.031 eV in rev-vdW-DF2 (3%). In the 38 quickest of 64 cases that were repeated whole, r²SCAN+rVV10's values differed by a median 0.013 eV (1%). But three of those searches ended with another path or site, and had values up to fourfold, or 1.5 eV, apart. RPBE has no dispersion term, so can put a state that dispersion binds, as it does a large adsorbed molecule, far too high. The methods' agreement is therefore also counted without it. A value “on a cluster” is a hybrid's on the slab, corrected to the named method on a cluster that is cut from it, and so isn't independent of that hybrid's."}, {"for": ["amorphous SiO₂ with 4.1 OH per nm²", "α-cristobalite SiO₂(101) with 4.9 single silanols per nm²", "β-Si₃N₄(0001) with 6.0 NH₂ and 6.0 NH per nm²"], "about": "Plane-wave PAW DFT on slabs in VASP 6.6.1, with no zero-point terms. A learned potential proposed the structures, r²SCAN+rVV10 converged them, and any other method is a single point on those. This sort of step missed our check against measurements. Against 4 measured apparent activation energies, of silanes with silica's OH and of water with Al–CH₃, with zero-point terms added, r²SCAN+rVV10 was off by 0.27 eV on average (31% of their mean size), and too low in 2. On the same structures the error was 0.26 eV (30%) in HSE06-D3(BJ), 0.28 eV (33%) in rev-vdW-DF2, 0.48 eV (56%) in RPBE. Of 5 differences over 0.3 eV between those cases, r²SCAN+rVV10 had the right sign in 3, and was off by 0.45 eV (55%) on average. One reference was measured in supercritical CO₂, and one is our slope through two measured rates. No barrier of a metal precursor, or on a nitride, was checked. As a rough test of energies, one molecule's ligand exchanges in r²SCAN+rVV10 released this share of a whole cycle's measured heat, which includes the film's condensation: 72% for Al₂O₃. These checks, and any counts of repeated searches, are from calculations in our DFT code, another code. On our DFT code's structures for 81 cases, VASP's barriers and energies differed from that code's by a mean 0.016 eV in r²SCAN+rVV10 (1.4% of their mean size), by 0.009 eV or less in HSE06-D3(BJ) and RPBE (under 1%), and by 0.031 eV in rev-vdW-DF2 (3%). In the 38 quickest of 64 cases that were repeated whole, r²SCAN+rVV10's values differed by a median 0.013 eV (1%). But three of those searches ended with another path or site, and had values up to fourfold, or 1.5 eV, apart. RPBE has no dispersion term, so can put a state that dispersion binds, as it does a large adsorbed molecule, far too high. The methods' agreement is therefore also counted without it. A value “on a cluster” is a hybrid's on the slab, corrected to the named method on a cluster that is cut from it, and so isn't independent of that hybrid's."}, {"for": ["hydroxylated α-Al₂O₃(0001), with 15.3 bridging OH per nm²"], "about": "Plane-wave PAW DFT on slabs in VASP 6.6.1, with no zero-point terms. A learned potential proposed the structures, r²SCAN+rVV10 converged them, and any other method is a single point on those. This sort of step missed our check against measurements. Against 4 measured apparent activation energies, of silanes with silica's OH and of water with Al–CH₃, with zero-point terms added, r²SCAN+rVV10 was off by 0.27 eV on average (31% of their mean size), and too low in 2. On the same structures the error was 0.26 eV (30%) in HSE06-D3(BJ), 0.28 eV (33%) in rev-vdW-DF2, 0.48 eV (56%) in RPBE. Of 5 differences over 0.3 eV between those cases, r²SCAN+rVV10 had the right sign in 3, and was off by 0.45 eV (55%) on average. One reference was measured in supercritical CO₂, and one is our slope through two measured rates. No barrier of a metal precursor, or on a nitride, was checked. As a rough test of energies, one molecule's ligand exchanges in r²SCAN+rVV10 released this share of a whole cycle's measured heat, which includes the film's condensation: 72% for Al₂O₃. These checks, and any counts of repeated searches, are from calculations in our DFT code, another code. On our DFT code's structures for 81 cases, VASP's barriers and energies differed from that code's by a mean 0.016 eV in r²SCAN+rVV10 (1.4% of their mean size), by 0.009 eV or less in HSE06-D3(BJ) and RPBE (under 1%), and by 0.031 eV in rev-vdW-DF2 (3%). In the 38 quickest of 64 cases that were repeated whole, r²SCAN+rVV10's values differed by a median 0.013 eV (1%). But three of those searches ended with another path or site, and had values up to fourfold, or 1.5 eV, apart. RPBE has no dispersion term, so can put a state that dispersion binds, as it does a large adsorbed molecule, far too high. The methods' agreement is therefore also counted without it."}], "members": [{"member": "Si(100)-(2×1), with one H on each dimer atom", "note": "Its own record lists a doubt.", "r²SCAN+rVV10": 1.01, "CCSD(T) on a cluster": 1.11, "HSE06-D3(BJ)": 0.9, "rev-vdW-DF2": 0.92, "RPBE": 1.3, "ωB97M-V on a cluster": 1.11}, {"member": "amorphous SiO₂ with 4.1 OH per nm²", "note": "Only a later part of the step has a saddle."}, {"member": "hydroxylated α-Al₂O₃(0001), with 15.3 bridging OH per nm²", "r²SCAN+rVV10": 0.67, "HSE06-D3(BJ)": 0.68, "rev-vdW-DF2": 0.65, "RPBE": 1.53}, {"member": "α-cristobalite SiO₂(101) with 4.9 single silanols per nm²", "note": "Other bonds changed too, so its value isn't this step's."}, {"member": "β-Si₃N₄(0001) with 6.0 NH₂ and 6.0 NH per nm²", "note": "Its own record lists a doubt.", "r²SCAN+rVV10": 1.15, "CCSD(T) on a cluster": 1.28, "HSE06-D3(BJ)": 1.13, "rev-vdW-DF2": 1.08, "RPBE": 1.85, "ωB97M-V on a cluster": 1.32}], "agreement": {"margin": 0.03, "all methods but CCSD(T) on a cluster and RPBE and ωB97M-V on a cluster": {"on_each_member's_sign": {"agree": 3, "disagree": 0}, "on_each_pair's_order": {"agree": 3, "disagree": 0}}, "all methods": {"on_each_member's_sign": {"agree": 3, "disagree": 0}, "on_each_pair's_order": {"agree": 2, "disagree": 1}}, "HSE06-D3(BJ) against r²SCAN+rVV10": {"on_each_member's_sign": {"agree": 3, "disagree": 0}, "on_each_pair's_order": {"agree": 3, "disagree": 0}, "mean_difference": -0.04, "mean_absolute_difference_as_percent_of_the_mean_size": 4.9, "mean_absolute_difference_in_changes_between_members_as_percent_of_their_mean_size": 25.0}, "rev-vdW-DF2 against r²SCAN+rVV10": {"on_each_member's_sign": {"agree": 3, "disagree": 0}, "on_each_pair's_order": {"agree": 3, "disagree": 0}, "mean_difference": -0.06, "mean_absolute_difference_as_percent_of_the_mean_size": 6.4, "mean_absolute_difference_in_changes_between_members_as_percent_of_their_mean_size": 14.6}, "RPBE against r²SCAN+rVV10": {"on_each_member's_sign": {"agree": 3, "disagree": 0}, "on_each_pair's_order": {"agree": 2, "disagree": 1}, "mean_difference": 0.617, "mean_absolute_difference_as_percent_of_the_mean_size": 65.4, "mean_absolute_difference_in_changes_between_members_as_percent_of_their_mean_size": 118.8}, "CCSD(T) on a cluster against r²SCAN+rVV10": {"on_each_member's_sign": {"agree": 2, "disagree": 0}, "on_each_pair's_order": {"agree": 1, "disagree": 0}, "mean_difference": 0.115, "mean_absolute_difference_as_percent_of_the_mean_size": 10.6, "mean_absolute_difference_in_changes_between_members_as_percent_of_their_mean_size": 21.4}, "ωB97M-V on a cluster against r²SCAN+rVV10": {"on_each_member's_sign": {"agree": 2, "disagree": 0}, "on_each_pair's_order": {"agree": 1, "disagree": 0}, "mean_difference": 0.135, "mean_absolute_difference_as_percent_of_the_mean_size": 12.5, "mean_absolute_difference_in_changes_between_members_as_percent_of_their_mean_size": 50.0}}}, {"quantity": "the saddle's energy from the gas, in eV", "methods_and_checks": [{"for": ["Si(100)-(2×1), with one H on each dimer atom"], "about": "Plane-wave PAW DFT on slabs in VASP 6.6.1, with no zero-point terms. A learned potential proposed the structures, r²SCAN+rVV10 converged them, and any other method is a single point on those. This sort of step hasn't been checked against measurements. Where 17 of our saddles' energies from the gas were set against experiments, mostly for small molecules on silicon and metals, r²SCAN+rVV10 was off by 0.38 eV on average (70% of their mean size), and too low in 16. On the same structures the error was 0.30 eV (55%) in rev-vdW-DF2, 0.28 eV (51%) in RPBE. These checks, and any counts of repeated searches, are from calculations in our DFT code, another code. On our DFT code's structures for 81 cases, VASP's barriers and energies differed from that code's by a mean 0.016 eV in r²SCAN+rVV10 (1.4% of their mean size), by 0.009 eV or less in HSE06-D3(BJ) and RPBE (under 1%), and by 0.031 eV in rev-vdW-DF2 (3%). In the 38 quickest of 64 cases that were repeated whole, r²SCAN+rVV10's values differed by a median 0.013 eV (1%). But three of those searches ended with another path or site, and had values up to fourfold, or 1.5 eV, apart. RPBE has no dispersion term, so can put a state that dispersion binds, as it does a large adsorbed molecule, far too high. The methods' agreement is therefore also counted without it. A value “on a cluster” is a hybrid's on the slab, corrected to the named method on a cluster that is cut from it, and so isn't independent of that hybrid's."}, {"for": ["amorphous SiO₂ with 4.1 OH per nm²", "α-cristobalite SiO₂(101) with 4.9 single silanols per nm²", "β-Si₃N₄(0001) with 6.0 NH₂ and 6.0 NH per nm²"], "about": "Plane-wave PAW DFT on slabs in VASP 6.6.1, with no zero-point terms. A learned potential proposed the structures, r²SCAN+rVV10 converged them, and any other method is a single point on those. This sort of step missed our check against measurements. Against 4 measured apparent activation energies, of silanes with silica's OH and of water with Al–CH₃, with zero-point terms added, r²SCAN+rVV10 was off by 0.27 eV on average (31% of their mean size), and too low in 2. On the same structures the error was 0.26 eV (30%) in HSE06-D3(BJ), 0.28 eV (33%) in rev-vdW-DF2, 0.48 eV (56%) in RPBE. Of 5 differences over 0.3 eV between those cases, r²SCAN+rVV10 had the right sign in 3, and was off by 0.45 eV (55%) on average. One reference was measured in supercritical CO₂, and one is our slope through two measured rates. No barrier of a metal precursor, or on a nitride, was checked. As a rough test of energies, one molecule's ligand exchanges in r²SCAN+rVV10 released this share of a whole cycle's measured heat, which includes the film's condensation: 72% for Al₂O₃. These checks, and any counts of repeated searches, are from calculations in our DFT code, another code. On our DFT code's structures for 81 cases, VASP's barriers and energies differed from that code's by a mean 0.016 eV in r²SCAN+rVV10 (1.4% of their mean size), by 0.009 eV or less in HSE06-D3(BJ) and RPBE (under 1%), and by 0.031 eV in rev-vdW-DF2 (3%). In the 38 quickest of 64 cases that were repeated whole, r²SCAN+rVV10's values differed by a median 0.013 eV (1%). But three of those searches ended with another path or site, and had values up to fourfold, or 1.5 eV, apart. RPBE has no dispersion term, so can put a state that dispersion binds, as it does a large adsorbed molecule, far too high. The methods' agreement is therefore also counted without it. A value “on a cluster” is a hybrid's on the slab, corrected to the named method on a cluster that is cut from it, and so isn't independent of that hybrid's."}, {"for": ["hydroxylated α-Al₂O₃(0001), with 15.3 bridging OH per nm²"], "about": "Plane-wave PAW DFT on slabs in VASP 6.6.1, with no zero-point terms. A learned potential proposed the structures, r²SCAN+rVV10 converged them, and any other method is a single point on those. This sort of step missed our check against measurements. Against 4 measured apparent activation energies, of silanes with silica's OH and of water with Al–CH₃, with zero-point terms added, r²SCAN+rVV10 was off by 0.27 eV on average (31% of their mean size), and too low in 2. On the same structures the error was 0.26 eV (30%) in HSE06-D3(BJ), 0.28 eV (33%) in rev-vdW-DF2, 0.48 eV (56%) in RPBE. Of 5 differences over 0.3 eV between those cases, r²SCAN+rVV10 had the right sign in 3, and was off by 0.45 eV (55%) on average. One reference was measured in supercritical CO₂, and one is our slope through two measured rates. No barrier of a metal precursor, or on a nitride, was checked. As a rough test of energies, one molecule's ligand exchanges in r²SCAN+rVV10 released this share of a whole cycle's measured heat, which includes the film's condensation: 72% for Al₂O₃. These checks, and any counts of repeated searches, are from calculations in our DFT code, another code. On our DFT code's structures for 81 cases, VASP's barriers and energies differed from that code's by a mean 0.016 eV in r²SCAN+rVV10 (1.4% of their mean size), by 0.009 eV or less in HSE06-D3(BJ) and RPBE (under 1%), and by 0.031 eV in rev-vdW-DF2 (3%). In the 38 quickest of 64 cases that were repeated whole, r²SCAN+rVV10's values differed by a median 0.013 eV (1%). But three of those searches ended with another path or site, and had values up to fourfold, or 1.5 eV, apart. RPBE has no dispersion term, so can put a state that dispersion binds, as it does a large adsorbed molecule, far too high. The methods' agreement is therefore also counted without it."}], "members": [{"member": "Si(100)-(2×1), with one H on each dimer atom", "note": "Its own record lists a doubt.", "r²SCAN+rVV10": 0.5, "CCSD(T) on a cluster": 0.49, "HSE06-D3(BJ)": 0.26, "rev-vdW-DF2": 0.4, "RPBE": 1.3, "ωB97M-V on a cluster": 0.48}, {"member": "amorphous SiO₂ with 4.1 OH per nm²", "note": "Only a later part of the step has a saddle."}, {"member": "hydroxylated α-Al₂O₃(0001), with 15.3 bridging OH per nm²", "r²SCAN+rVV10": -0.07, "HSE06-D3(BJ)": -0.16, "rev-vdW-DF2": -0.07, "RPBE": 1.53}, {"member": "α-cristobalite SiO₂(101) with 4.9 single silanols per nm²", "note": "Its own record lists a doubt. Its barrier is out of a deeper well, in which a bond has already changed.", "r²SCAN+rVV10": -0.68, "CCSD(T) on a cluster": -0.64, "HSE06-D3(BJ)": -0.61, "rev-vdW-DF2": -0.66, "RPBE": 0.61, "ωB97M-V on a cluster": -0.67}, {"member": "β-Si₃N₄(0001) with 6.0 NH₂ and 6.0 NH per nm²", "note": "Its own record lists a doubt.", "r²SCAN+rVV10": 0.6, "CCSD(T) on a cluster": 0.7, "HSE06-D3(BJ)": 0.53, "rev-vdW-DF2": 0.61, "RPBE": 1.85, "ωB97M-V on a cluster": 0.73}], "agreement": {"margin": 0.03, "all methods but CCSD(T) on a cluster and RPBE and ωB97M-V on a cluster": {"on_each_member's_sign": {"agree": 4, "disagree": 0}, "on_each_pair's_order": {"agree": 6, "disagree": 0}}, "all methods": {"on_each_member's_sign": {"agree": 2, "disagree": 2}, "on_each_pair's_order": {"agree": 5, "disagree": 1}}, "HSE06-D3(BJ) against r²SCAN+rVV10": {"on_each_member's_sign": {"agree": 4, "disagree": 0}, "on_each_pair's_order": {"agree": 6, "disagree": 0}, "mean_difference": -0.0825, "mean_absolute_difference_as_percent_of_the_mean_size": 25.4, "mean_absolute_difference_in_changes_between_members_as_percent_of_their_mean_size": 21.5}, "rev-vdW-DF2 against r²SCAN+rVV10": {"on_each_member's_sign": {"agree": 4, "disagree": 0}, "on_each_pair's_order": {"agree": 6, "disagree": 0}, "mean_difference": -0.0175, "mean_absolute_difference_as_percent_of_the_mean_size": 7.0, "mean_absolute_difference_in_changes_between_members_as_percent_of_their_mean_size": 8.4}, "RPBE against r²SCAN+rVV10": {"on_each_member's_sign": {"agree": 2, "disagree": 2}, "on_each_pair's_order": {"agree": 5, "disagree": 1}, "mean_difference": 1.24, "mean_absolute_difference_as_percent_of_the_mean_size": 267.0, "mean_absolute_difference_in_changes_between_members_as_percent_of_their_mean_size": 55.3}, "CCSD(T) on a cluster against r²SCAN+rVV10": {"on_each_member's_sign": {"agree": 3, "disagree": 0}, "on_each_pair's_order": {"agree": 3, "disagree": 0}, "mean_difference": 0.0433, "mean_absolute_difference_as_percent_of_the_mean_size": 8.4, "mean_absolute_difference_in_changes_between_members_as_percent_of_their_mean_size": 8.6}, "ωB97M-V on a cluster against r²SCAN+rVV10": {"on_each_member's_sign": {"agree": 3, "disagree": 0}, "on_each_pair's_order": {"agree": 3, "disagree": 0}, "mean_difference": 0.04, "mean_absolute_difference_as_percent_of_the_mean_size": 9.0, "mean_absolute_difference_in_changes_between_members_as_percent_of_their_mean_size": 11.7}}}, {"quantity": "the adsorption energy, in eV", "methods_and_checks": [{"for": ["Si(100)-(2×1), with one H on each dimer atom"], "about": "Plane-wave PAW DFT on slabs in VASP 6.6.1, with no zero-point terms. A learned potential proposed the structures, r²SCAN+rVV10 converged them, and any other method is a single point on those. This sort of step hasn't been checked against measurements. Where 17 of our saddles' energies from the gas were set against experiments, mostly for small molecules on silicon and metals, r²SCAN+rVV10 was off by 0.38 eV on average (70% of their mean size), and too low in 16. On the same structures the error was 0.30 eV (55%) in rev-vdW-DF2, 0.28 eV (51%) in RPBE. These checks, and any counts of repeated searches, are from calculations in our DFT code, another code. On our DFT code's structures for 81 cases, VASP's barriers and energies differed from that code's by a mean 0.016 eV in r²SCAN+rVV10 (1.4% of their mean size), by 0.009 eV or less in HSE06-D3(BJ) and RPBE (under 1%), and by 0.031 eV in rev-vdW-DF2 (3%). In the 38 quickest of 64 cases that were repeated whole, r²SCAN+rVV10's values differed by a median 0.013 eV (1%). But three of those searches ended with another path or site, and had values up to fourfold, or 1.5 eV, apart. RPBE has no dispersion term, so can put a state that dispersion binds, as it does a large adsorbed molecule, far too high. The methods' agreement is therefore also counted without it. A value “on a cluster” is a hybrid's on the slab, corrected to the named method on a cluster that is cut from it, and so isn't independent of that hybrid's."}, {"for": ["amorphous SiO₂ with 4.1 OH per nm²", "α-cristobalite SiO₂(101) with 4.9 single silanols per nm²", "β-Si₃N₄(0001) with 6.0 NH₂ and 6.0 NH per nm²"], "about": "Plane-wave PAW DFT on slabs in VASP 6.6.1, with no zero-point terms. A learned potential proposed the structures, r²SCAN+rVV10 converged them, and any other method is a single point on those. This sort of step missed our check against measurements. Against 4 measured apparent activation energies, of silanes with silica's OH and of water with Al–CH₃, with zero-point terms added, r²SCAN+rVV10 was off by 0.27 eV on average (31% of their mean size), and too low in 2. On the same structures the error was 0.26 eV (30%) in HSE06-D3(BJ), 0.28 eV (33%) in rev-vdW-DF2, 0.48 eV (56%) in RPBE. Of 5 differences over 0.3 eV between those cases, r²SCAN+rVV10 had the right sign in 3, and was off by 0.45 eV (55%) on average. One reference was measured in supercritical CO₂, and one is our slope through two measured rates. No barrier of a metal precursor, or on a nitride, was checked. As a rough test of energies, one molecule's ligand exchanges in r²SCAN+rVV10 released this share of a whole cycle's measured heat, which includes the film's condensation: 72% for Al₂O₃. These checks, and any counts of repeated searches, are from calculations in our DFT code, another code. On our DFT code's structures for 81 cases, VASP's barriers and energies differed from that code's by a mean 0.016 eV in r²SCAN+rVV10 (1.4% of their mean size), by 0.009 eV or less in HSE06-D3(BJ) and RPBE (under 1%), and by 0.031 eV in rev-vdW-DF2 (3%). In the 38 quickest of 64 cases that were repeated whole, r²SCAN+rVV10's values differed by a median 0.013 eV (1%). But three of those searches ended with another path or site, and had values up to fourfold, or 1.5 eV, apart. RPBE has no dispersion term, so can put a state that dispersion binds, as it does a large adsorbed molecule, far too high. The methods' agreement is therefore also counted without it. A value “on a cluster” is a hybrid's on the slab, corrected to the named method on a cluster that is cut from it, and so isn't independent of that hybrid's."}, {"for": ["hydroxylated α-Al₂O₃(0001), with 15.3 bridging OH per nm²"], "about": "Plane-wave PAW DFT on slabs in VASP 6.6.1, with no zero-point terms. A learned potential proposed the structures, r²SCAN+rVV10 converged them, and any other method is a single point on those. This sort of step missed our check against measurements. Against 4 measured apparent activation energies, of silanes with silica's OH and of water with Al–CH₃, with zero-point terms added, r²SCAN+rVV10 was off by 0.27 eV on average (31% of their mean size), and too low in 2. On the same structures the error was 0.26 eV (30%) in HSE06-D3(BJ), 0.28 eV (33%) in rev-vdW-DF2, 0.48 eV (56%) in RPBE. Of 5 differences over 0.3 eV between those cases, r²SCAN+rVV10 had the right sign in 3, and was off by 0.45 eV (55%) on average. One reference was measured in supercritical CO₂, and one is our slope through two measured rates. No barrier of a metal precursor, or on a nitride, was checked. As a rough test of energies, one molecule's ligand exchanges in r²SCAN+rVV10 released this share of a whole cycle's measured heat, which includes the film's condensation: 72% for Al₂O₃. These checks, and any counts of repeated searches, are from calculations in our DFT code, another code. On our DFT code's structures for 81 cases, VASP's barriers and energies differed from that code's by a mean 0.016 eV in r²SCAN+rVV10 (1.4% of their mean size), by 0.009 eV or less in HSE06-D3(BJ) and RPBE (under 1%), and by 0.031 eV in rev-vdW-DF2 (3%). In the 38 quickest of 64 cases that were repeated whole, r²SCAN+rVV10's values differed by a median 0.013 eV (1%). But three of those searches ended with another path or site, and had values up to fourfold, or 1.5 eV, apart. RPBE has no dispersion term, so can put a state that dispersion binds, as it does a large adsorbed molecule, far too high. The methods' agreement is therefore also counted without it."}], "members": [{"member": "Si(100)-(2×1), with one H on each dimer atom", "note": "Its own record lists a doubt.", "r²SCAN+rVV10": -0.51, "CCSD(T) on a cluster": -0.62, "HSE06-D3(BJ)": -0.64, "rev-vdW-DF2": -0.53, "RPBE": 0.49, "ωB97M-V on a cluster": -0.63}, {"member": "amorphous SiO₂ with 4.1 OH per nm²", "note": "Its own record lists a doubt. Its path starts with one bond already parted, for which no saddle was located. It lies at whichever site of one amorphous patch its own search chose, so a difference from another member can be that of their sites.", "r²SCAN+rVV10": -1.14, "CCSD(T) on a cluster": -1.18, "HSE06-D3(BJ)": -1.14, "rev-vdW-DF2": -1.12, "RPBE": -0.13, "ωB97M-V on a cluster": -1.17}, {"member": "hydroxylated α-Al₂O₃(0001), with 15.3 bridging OH per nm²", "r²SCAN+rVV10": -0.68, "HSE06-D3(BJ)": -0.75, "rev-vdW-DF2": -0.63, "RPBE": 0.62}, {"member": "α-cristobalite SiO₂(101) with 4.9 single silanols per nm²", "note": "Its own record lists a doubt. Its barrier is out of a deeper well, in which a bond has already changed.", "r²SCAN+rVV10": -0.95, "CCSD(T) on a cluster": -0.91, "HSE06-D3(BJ)": -0.95, "rev-vdW-DF2": -0.91, "RPBE": 0.06, "ωB97M-V on a cluster": -0.9}, {"member": "β-Si₃N₄(0001) with 6.0 NH₂ and 6.0 NH per nm²", "note": "Its own record lists a doubt.", "r²SCAN+rVV10": -0.56, "CCSD(T) on a cluster": -0.58, "HSE06-D3(BJ)": -0.59, "rev-vdW-DF2": -0.48, "RPBE": 0.46, "ωB97M-V on a cluster": -0.59}], "agreement": {"margin": 0.03, "all methods but CCSD(T) on a cluster and RPBE and ωB97M-V on a cluster": {"on_each_member's_sign": {"agree": 5, "disagree": 0}, "on_each_pair's_order": {"agree": 9, "disagree": 1}}, "all methods": {"on_each_member's_sign": {"agree": 1, "disagree": 4}, "on_each_pair's_order": {"agree": 7, "disagree": 3}}, "HSE06-D3(BJ) against r²SCAN+rVV10": {"on_each_member's_sign": {"agree": 5, "disagree": 0}, "on_each_pair's_order": {"agree": 9, "disagree": 1}, "mean_difference": -0.046, "mean_absolute_difference_as_percent_of_the_mean_size": 6.0, "mean_absolute_difference_in_changes_between_members_as_percent_of_their_mean_size": 20.0}, "rev-vdW-DF2 against r²SCAN+rVV10": {"on_each_member's_sign": {"agree": 5, "disagree": 0}, "on_each_pair's_order": {"agree": 9, "disagree": 1}, "mean_difference": 0.034, "mean_absolute_difference_as_percent_of_the_mean_size": 5.5, "mean_absolute_difference_in_changes_between_members_as_percent_of_their_mean_size": 13.9}, "RPBE against r²SCAN+rVV10": {"on_each_member's_sign": {"agree": 1, "disagree": 4}, "on_each_pair's_order": {"agree": 7, "disagree": 2, "too_close_to_tell": 1}, "mean_difference": 1.07, "mean_absolute_difference_as_percent_of_the_mean_size": 139.1, "mean_absolute_difference_in_changes_between_members_as_percent_of_their_mean_size": 37.0}, "CCSD(T) on a cluster against r²SCAN+rVV10": {"on_each_member's_sign": {"agree": 4, "disagree": 0}, "on_each_pair's_order": {"agree": 5, "disagree": 1}, "mean_difference": -0.0325, "mean_absolute_difference_as_percent_of_the_mean_size": 6.6, "mean_absolute_difference_in_changes_between_members_as_percent_of_their_mean_size": 20.6}, "ωB97M-V on a cluster against r²SCAN+rVV10": {"on_each_member's_sign": {"agree": 4, "disagree": 0}, "on_each_pair's_order": {"agree": 5, "disagree": 1}, "mean_difference": -0.0325, "mean_absolute_difference_as_percent_of_the_mean_size": 7.3, "mean_absolute_difference_in_changes_between_members_as_percent_of_their_mean_size": 22.4}}}, {"quantity": "the reaction energy, in eV", "methods_and_checks": [{"for": ["Si(100)-(2×1), with one H on each dimer atom"], "about": "Plane-wave PAW DFT on slabs in VASP 6.6.1, with no zero-point terms. A learned potential proposed the structures, r²SCAN+rVV10 converged them, and any other method is a single point on those. This sort of step hasn't been checked against measurements. Where 17 of our saddles' energies from the gas were set against experiments, mostly for small molecules on silicon and metals, r²SCAN+rVV10 was off by 0.38 eV on average (70% of their mean size), and too low in 16. On the same structures the error was 0.30 eV (55%) in rev-vdW-DF2, 0.28 eV (51%) in RPBE. These checks, and any counts of repeated searches, are from calculations in our DFT code, another code. On our DFT code's structures for 81 cases, VASP's barriers and energies differed from that code's by a mean 0.016 eV in r²SCAN+rVV10 (1.4% of their mean size), by 0.009 eV or less in HSE06-D3(BJ) and RPBE (under 1%), and by 0.031 eV in rev-vdW-DF2 (3%). In the 38 quickest of 64 cases that were repeated whole, r²SCAN+rVV10's values differed by a median 0.013 eV (1%). But three of those searches ended with another path or site, and had values up to fourfold, or 1.5 eV, apart. RPBE has no dispersion term, so can put a state that dispersion binds, as it does a large adsorbed molecule, far too high. The methods' agreement is therefore also counted without it. A value “on a cluster” is a hybrid's on the slab, corrected to the named method on a cluster that is cut from it, and so isn't independent of that hybrid's."}, {"for": ["amorphous SiO₂ with 4.1 OH per nm²", "α-cristobalite SiO₂(101) with 4.9 single silanols per nm²", "β-Si₃N₄(0001) with 6.0 NH₂ and 6.0 NH per nm²"], "about": "Plane-wave PAW DFT on slabs in VASP 6.6.1, with no zero-point terms. A learned potential proposed the structures, r²SCAN+rVV10 converged them, and any other method is a single point on those. This sort of step missed our check against measurements. Against 4 measured apparent activation energies, of silanes with silica's OH and of water with Al–CH₃, with zero-point terms added, r²SCAN+rVV10 was off by 0.27 eV on average (31% of their mean size), and too low in 2. On the same structures the error was 0.26 eV (30%) in HSE06-D3(BJ), 0.28 eV (33%) in rev-vdW-DF2, 0.48 eV (56%) in RPBE. Of 5 differences over 0.3 eV between those cases, r²SCAN+rVV10 had the right sign in 3, and was off by 0.45 eV (55%) on average. One reference was measured in supercritical CO₂, and one is our slope through two measured rates. No barrier of a metal precursor, or on a nitride, was checked. As a rough test of energies, one molecule's ligand exchanges in r²SCAN+rVV10 released this share of a whole cycle's measured heat, which includes the film's condensation: 72% for Al₂O₃. These checks, and any counts of repeated searches, are from calculations in our DFT code, another code. On our DFT code's structures for 81 cases, VASP's barriers and energies differed from that code's by a mean 0.016 eV in r²SCAN+rVV10 (1.4% of their mean size), by 0.009 eV or less in HSE06-D3(BJ) and RPBE (under 1%), and by 0.031 eV in rev-vdW-DF2 (3%). In the 38 quickest of 64 cases that were repeated whole, r²SCAN+rVV10's values differed by a median 0.013 eV (1%). But three of those searches ended with another path or site, and had values up to fourfold, or 1.5 eV, apart. RPBE has no dispersion term, so can put a state that dispersion binds, as it does a large adsorbed molecule, far too high. The methods' agreement is therefore also counted without it. A value “on a cluster” is a hybrid's on the slab, corrected to the named method on a cluster that is cut from it, and so isn't independent of that hybrid's."}, {"for": ["hydroxylated α-Al₂O₃(0001), with 15.3 bridging OH per nm²"], "about": "Plane-wave PAW DFT on slabs in VASP 6.6.1, with no zero-point terms. A learned potential proposed the structures, r²SCAN+rVV10 converged them, and any other method is a single point on those. This sort of step missed our check against measurements. Against 4 measured apparent activation energies, of silanes with silica's OH and of water with Al–CH₃, with zero-point terms added, r²SCAN+rVV10 was off by 0.27 eV on average (31% of their mean size), and too low in 2. On the same structures the error was 0.26 eV (30%) in HSE06-D3(BJ), 0.28 eV (33%) in rev-vdW-DF2, 0.48 eV (56%) in RPBE. Of 5 differences over 0.3 eV between those cases, r²SCAN+rVV10 had the right sign in 3, and was off by 0.45 eV (55%) on average. One reference was measured in supercritical CO₂, and one is our slope through two measured rates. No barrier of a metal precursor, or on a nitride, was checked. As a rough test of energies, one molecule's ligand exchanges in r²SCAN+rVV10 released this share of a whole cycle's measured heat, which includes the film's condensation: 72% for Al₂O₃. These checks, and any counts of repeated searches, are from calculations in our DFT code, another code. On our DFT code's structures for 81 cases, VASP's barriers and energies differed from that code's by a mean 0.016 eV in r²SCAN+rVV10 (1.4% of their mean size), by 0.009 eV or less in HSE06-D3(BJ) and RPBE (under 1%), and by 0.031 eV in rev-vdW-DF2 (3%). In the 38 quickest of 64 cases that were repeated whole, r²SCAN+rVV10's values differed by a median 0.013 eV (1%). But three of those searches ended with another path or site, and had values up to fourfold, or 1.5 eV, apart. RPBE has no dispersion term, so can put a state that dispersion binds, as it does a large adsorbed molecule, far too high. The methods' agreement is therefore also counted without it."}], "members": [{"member": "Si(100)-(2×1), with one H on each dimer atom", "note": "Its own record lists a doubt.", "r²SCAN+rVV10": 0.24, "CCSD(T) on a cluster": 0.21, "HSE06-D3(BJ)": 0.02, "rev-vdW-DF2": 0.17, "RPBE": 0.41, "ωB97M-V on a cluster": 0.24}, {"member": "amorphous SiO₂ with 4.1 OH per nm²", "note": "Its own record lists a doubt. It lies at whichever site of one amorphous patch its own search chose, so a difference from another member can be that of their sites.", "r²SCAN+rVV10": -1.19, "HSE06-D3(BJ)": -1.2, "rev-vdW-DF2": -1.15, "RPBE": -0.7}, {"member": "hydroxylated α-Al₂O₃(0001), with 15.3 bridging OH per nm²", "r²SCAN+rVV10": -0.97, "HSE06-D3(BJ)": -1.07, "rev-vdW-DF2": -0.91, "RPBE": -0.2}, {"member": "α-cristobalite SiO₂(101) with 4.9 single silanols per nm²", "note": "Its own record lists a doubt. Its barrier is out of a deeper well, in which a bond has already changed.", "r²SCAN+rVV10": -1.05, "HSE06-D3(BJ)": -1.06, "rev-vdW-DF2": -0.98, "RPBE": -0.62}, {"member": "β-Si₃N₄(0001) with 6.0 NH₂ and 6.0 NH per nm²", "note": "Its own record lists a doubt.", "r²SCAN+rVV10": -0.43, "HSE06-D3(BJ)": -0.52, "rev-vdW-DF2": -0.38, "RPBE": 0.06}], "agreement": {"margin": 0.03, "all methods but CCSD(T) on a cluster and RPBE and ωB97M-V on a cluster": {"on_each_member's_sign": {"agree": 4, "disagree": 0, "too_close_to_tell": 1}, "on_each_pair's_order": {"agree": 9, "disagree": 0, "too_close_to_tell": 1}}, "all methods": {"on_each_member's_sign": {"agree": 3, "disagree": 1, "too_close_to_tell": 1}, "on_each_pair's_order": {"agree": 9, "disagree": 0, "too_close_to_tell": 1}}, "HSE06-D3(BJ) against r²SCAN+rVV10": {"on_each_member's_sign": {"agree": 4, "disagree": 0, "too_close_to_tell": 1}, "on_each_pair's_order": {"agree": 9, "disagree": 0, "too_close_to_tell": 1}, "mean_difference": -0.086, "mean_absolute_difference_as_percent_of_the_mean_size": 11.1, "mean_absolute_difference_in_changes_between_members_as_percent_of_their_mean_size": 14.7}, "rev-vdW-DF2 against r²SCAN+rVV10": {"on_each_member's_sign": {"agree": 5, "disagree": 0}, "on_each_pair's_order": {"agree": 10, "disagree": 0}, "mean_difference": 0.03, "mean_absolute_difference_as_percent_of_the_mean_size": 7.5, "mean_absolute_difference_in_changes_between_members_as_percent_of_their_mean_size": 8.6}, "RPBE against r²SCAN+rVV10": {"on_each_member's_sign": {"agree": 4, "disagree": 1}, "on_each_pair's_order": {"agree": 10, "disagree": 0}, "mean_difference": 0.47, "mean_absolute_difference_as_percent_of_the_mean_size": 60.6, "mean_absolute_difference_in_changes_between_members_as_percent_of_their_mean_size": 36.2}}}]}